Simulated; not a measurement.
{"formula": "MnPtCu2", "space_group": "P4/mmm", "property": "orbital make-up of the electronic states", "method": {"name": "r²SCAN, with Löwdin's projections of the states", "program": "our DFT code", "known_error": "In our tests on 61 crystals, our DFT code and VASP agreed within 0.05 eV on a centre and 1 point on a share nine times in ten, but another choice of orbitals often changes a share by 10 to 60% of itself, and typically moves a centre by 0.1 eV, or by 0.3 for an early metal's d and 0.7 for a metal's p."}, "notes": ["Our DFT code projects the states on free atoms' orbitals, made orthogonal by Löwdin's method, and our own script averages over energy, so counts and shares are approximate.", "A shell's centre is the mean energy of the middle 80% of its filled states, over all its element's atoms, and its marks are the means around their 10% and 90% points. Its count includes its share of the bonds, so a formally empty shell has one too.", "Energies are from the Fermi level, and states are counted down to −12 eV. A shell may have gaps between its marks, so its centre is a mean and needn't be a level. Weight in a distant band can pull a mark far out, and the centre too.", "Densities of states are of both spins, and are converged to about 5%, except beside narrow peaks and in dips. Those at the Fermi level are averaged over about 0.1 eV, so beside a steep edge they take in its tail.", "These states are calculated without spin–orbit coupling, which would split Pt 5d.", "The remaining notes are on the crystal's structure and ground state.", "r²SCAN can give a metal moments that are too large, or that the real one lacks, and can choose the wrong order."], "caution": "Some of these results are doubtful; see the notes after them.", "values": {"filled_shells": {"Mn 3d": {"electrons_per_atom": 5.5, "centre_eV": -3.48, "lower_mark_eV": -5.5, "upper_mark_eV": -1.6}, "Pt 5d": {"electrons_per_atom": 9.2, "centre_eV": -3.78, "lower_mark_eV": -5.7, "upper_mark_eV": -1.6}, "Cu 3d": {"electrons_per_atom": 9.7, "centre_eV": -3.17, "lower_mark_eV": -4.8, "upper_mark_eV": -1.9}}, "states_at_the_fermi_level_per_eV_per_atom": 0.21, "mean_states_per_eV_per_atom_in_ranges_from_the_fermi_level": {"−1.5 to 0 eV": 0.41, "−0.3 to 0 eV": 0.2, "0 to 0.3 eV": 0.25, "0 to 1.5 eV": 0.54}, "shares_at_the_fermi_level_percent": {"Mn 3d": 15, "Cu 3d": 15, "Pt 5d": 12, "the rest": 59}, "states_at_the_fermi_level_per_eV_per_atom_of_its_element": {"Mn 3d": 0.12, "Pt 5d": 0.098, "Cu 3d": 0.06}}, "structure": {"cell": {"a": 3.759, "c": 3.756}, "sites": [["Mn", "1a", 0, 0, 0], ["Pt", "1c", 0.5, 0.5, 0], ["Cu", "2e", 0, 0.5, 0.5]], "relaxed_in": "r²SCAN", "starting_structure": "a calculated one from the Alexandria database"}, "ground_state": {"method": "r²SCAN", "program": "our DFT code", "energy_above_hull_meV_per_atom": 59, "magnetic_order": "ferromagnetic", "kind_of_order_is_decided_in_this_method": false}, "notes_on_the_results": {"notes": ["Within 1.5 eV of the Fermi level the density of states, per eV and atom and averaged over about 0.1 eV, is highest (1.18) at the lower end of that range. Within 1.5 eV of the Fermi level it is lowest (0.20) at −0.15 eV.", "The rest of the states lies in shells that aren't named, such as most elements' outer s, or in no orbital, as between the atoms. At the Fermi level it is so large that the named shells are a poor description. Most metals' empty p shells aren't projected on, so their neighbours' counts and shares take in part of that weight.", "The remaining notes are on the crystal's structure and ground state.", "The magnetic order is undecided, since the lowest states are too close to rank with confidence."]}, "run_times": {"this_property": ["Our DFT code, r²SCAN single point with density of states (4 atoms, 10×10×10 k-mesh, 18×18×18 k-mesh for the density of states, spin-polarised): 37 s on 16 vCPUs (Intel Xeon)."]}}